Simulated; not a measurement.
{"formula": "CoCr2Te4", "space_group": "C2/m", "property": "magnetocrystalline anisotropy and orbital moments", "method": {"name": "r²SCAN with spin–orbit coupling, in the projected form, by second variation, summed by tetrahedra, without the spins' canting", "program": "dft", "known_error": "On 20 ferromagnetic metals in our tests, given their measured structures and orders, it had the measured easy direction for 16 and the anisotropy constant within a factor of two for 10, but another order can reverse its sign. r²SCAN has no unique form for spins that can tilt. On 60 random magnets with small cells, in the DFT code but with smearing, older PAW data and coarser k-meshes, the spin–orbit part in its multicollinear form, which we trust less, differed from the projected form's by a median of 21%, and had the other sign for 6."}, "notes": ["The anisotropy field is 2K/M, the magnetic hardness is √(K/μ₀M²), and the bound on the energy product is for a coercivity as large as that field.", "The anisotropy is for 0 K, and includes the dipolar energy. We haven't tested the orbital moments against measurements.", "An element's sites are numbered as they come in the structure.", "The remaining notes are on the crystal's structure and ground state.", "r²SCAN can give a metal moments that are too large, or that the real one lacks, and can choose the wrong order.", "r²SCAN puts the magnetic metals Cr, Fe and Co too low in energy beside many of their compounds, so this crystal's energy above the hull may be too high."], "structure": {"cell": {"a": 13.533, "b": 4.031, "c": 6.894, "beta": 120.33}, "sites": [["Co", "2a", 0, 0, 0], ["Cr", "4i", 0.2543, 0, 0.2668], ["Te", "4i", 0.1198, 0, 0.454], ["Te", "4i", 0.3737, 0, 0.0354]], "relaxed_in": "r²SCAN", "starting_structure": "a calculated one from the Materials Project"}, "values": {"anisotropy_constant_MJ_per_m3": 2.01, "anisotropy_energy_meV_per_magnetic_atom": 0.68, "easy_axis": "[0.55 0 1]", "hard_axis": "b", "direction_is_clear_of_the_k_point_error": true, "anisotropy_field_T": 9.4, "magnetic_hardness_parameter": 2.96, "bound_on_the_energy_product_kJ_per_m3": 57, "spin_magnetisation_T": 0.54, "orbital_moments_μB": {"spins along [0.55 0 1]": {"Co": 0.067, "Cr": 0.021, "Te1": 0.027, "Te2": 0.024}, "spins along [−0.39 0 1]": {"Co": 0.071, "Cr": 0.02, "Te1": 0.023, "Te2": 0.025}}}, "ground_state": {"method": "r²SCAN", "program": "dft", "energy_above_hull_meV_per_atom": 31, "magnetic_order": "ferromagnetic"}, "notes_on_the_results": {"notes": ["Spin–orbit coupling is added to the collinear state by second variation. In r²SCAN the spin moments within atomic spheres are Co 1.56, Cr 3.20, Te1 −0.18, Te2 −0.15 μB. The magnetic atoms are taken to be those of Co and Cr.", "The easiest direction is [0.55 0 1]. Spins along [−0.39 0 1] cost 0.68 meV per magnetic atom more, and along b, the hardest, 0.75. The barrier between the first two is K = 2.01 MJ/m³, to within about 0.17 from the k-points and how they are summed.", "In meV per magnetic atom, the energy along [−0.39 0 1] less that along [0.55 0 1] is made of +0.56 from spin–orbit coupling in second variation with smearing, +0.11 from removing the smearing and +0.00 from the dipolar fields between the atoms (without a sample's shape). Half the change in each element's spin–orbit energy is Co −0.12, Cr +0.00, Te +0.55. That splits what two elements cause together equally between them, and would add up to the first part if second order were exact.", "Orbital moments are means over a site's atoms, projected on orthogonalised (Löwdin) atomic orbitals, in second variation, and positive where parallel to the atom's spin.", "The dipolar part is summed over the spin density of the run without spin–orbit coupling. It leaves out each atom's field on itself, taking an atom to be all the points that lie nearest to it.", "In its projected form, r²SCAN sees the spin density only along the direction that is being tested, so a tilt of the spins away from that direction has no exchange field. Symmetry lets the spins cant when they lie along some of these directions. The projected form leaves out the energy of that canting, which can exceed the whole anisotropy, and reverse its sign.", "The finest k-mesh has 6,480 points. The directions' energies are summed on it by tetrahedra, which have no smearing but converge more slowly with the k-mesh. The density, the spin and orbital moments and the elements' shares have a Gaussian smearing of 0.1 eV. The PAW data and the cutoff, of 561 eV, are the defaults of the DFT code."]}, "run_times": {"this_property": ["r²SCAN single point (7 atoms, 240 k-points, spin-polarised): 49 s on 4 vCPUs (Intel Xeon).", "NumPy and SciPy, dipolar sum over the spin density: 6 s on 4 vCPUs (Intel Xeon).", "r²SCAN single point with force-theorem magnetic anisotropy, continued from the converged state, 2 runs (7 atoms, 240 k-points, spin-polarised): 6.1 min (1,920-point k-mesh for the non-self-consistent bands) and 14 min (6,480-point k-mesh for the non-self-consistent bands) on 4 vCPUs (Intel Xeon).", "Together these used 85 vCPU-minutes."]}}